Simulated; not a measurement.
{"formula": "SrCu2In3", "space_group": "P6/mmm", "property": "plasma frequency and Fermi velocity", "method": {"name": "r²SCAN", "program": "The DFT code and BoltzTraP2 26.3.1", "known_error": "In our tests on 28 metals, its plasma frequencies missed the measured ones by 13% in the median and were mostly too high, most of all in the magnets Fe and FeSn, at 1.7 and 2.6 times the measured."}, "notes": ["BoltzTraP2 interpolated the bands from 832 irreducible k-points. The sums over the Fermi surface are at 300 K, without spin–orbit coupling. The plasma frequency is Drude's, unscreened. All electrons are taken to have one mean free path λ, which isn't calculated. Correlations that make electrons heavier are left out."], "values": {"plasma_frequency_eV": 5.82, "rms_fermi_velocity_1e5_m_per_s": 9.77, "resistivity_times_mean_free_path_1e-16_ohm_m2": 14.8, "lowest_plasma_frequency_eV": 5.8, "highest_plasma_frequency_eV": 5.88, "resistivity_times_mean_free_path_along_best_axis_1e-16_ohm_m2": 14.4, "resistivity_times_mean_free_path_along_worst_axis_1e-16_ohm_m2": 15.1}, "structure": {"cell": {"a": 5.977, "c": 4.265}, "sites": [["Sr", "1a", 0, 0, 0], ["Cu", "2c", "1/3", "2/3", 0], ["In", "3g", 0.5, 0, 0.5]], "relaxed_in": "r²SCAN", "starting_structure": "a calculated one from the Alexandria database"}, "ground_state": {"method": "r²SCAN", "program": "dft", "energy_above_hull_meV_per_atom": 95, "magnetic_order": "none"}, "notes_on_the_results": {"notes": ["The plasma frequency is 5.80 eV in the ab plane and 5.88 along c, with a root mean square of 5.82. On their own k-mesh, these sums have 0.30 states per eV and atom at the Fermi level.", "The resistivity times λ is 15.1 × 10⁻¹⁶ Ω m² in the ab plane and 14.4 along c, with a harmonic mean of 14.8."]}, "run_times": {"this_property": ["r²SCAN single point with band energies, 2 runs (6 atoms, 441 k-points): 21 s (bands at 60 k-points) and 22 s (bands at 144 k-points) on 4 vCPUs (Intel Xeon).", "r²SCAN single point with band energies, 5 runs (6 atoms, 441 k-points): from 4 s (bands at 360 k-points) to 18 s (bands at 320 k-points) on 16 vCPUs, summing to 54 s.", "BoltzTraP2, band interpolation and Boltzmann transport, 4 runs (6 atoms, 6 bands): from 12 s (360 irreducible k-points) to 18 s (832 irreducible k-points) on 4 vCPUs (Intel Xeon), summing to 57 s.", "Together these used 21 vCPU-minutes."]}}